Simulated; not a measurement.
{"formula": "InAsS3", "space_group": "Cmc2_1", "property": "second-order optical susceptibility", "method": {"name": "r²SCAN perturbation theory to third order, for the electrons at low frequency with the ions held, on the structure from r²SCAN+rVV10", "program": "The DFT code, with our own scripts for the figures over directions", "known_error": "In our tests on CdTe, ZnGeP₂, GaAs and ZnO, whose gaps in r²SCAN are under 1.5 eV, the largest entries were 1.2, 1.2, 1.35 and 3.2 times those measured with infrared light (ZnO's by Zu et al., arXiv:2304.14532), and a smaller entry was far rougher."}, "notes": ["The response has local fields but no excitons, and keeps r²SCAN's own gap, which is about 1.2 eV on its k-mesh, though a mesh can miss the band edges.", "d is half of χ⁽²⁾, in Voigt's notation with x, y and z along a, b and c. Symmetry, and Kleinman's at low frequency, gives the entries that aren't listed, and all change sign in the inverted crystal.", "A powder's d is Kurtz and Perry's root mean square over orientations, which ignores phase matching. The largest d is a size, without its sign.", "The remaining notes are on the crystal's structure and ground state.", "The gap in r²SCAN+rVV10 is typically 20 to 30% too narrow, by our tests."], "caution": "The crystal's structure or ground state is in some doubt; see the notes after the results.", "values": {"powder_d_pm_per_V": 26.5, "largest_d_with_pump_and_harmonic_polarised_alike_pm_per_V": 43.5, "light_polarised_for_that_d": "at θ = 58° from z and φ = 0° from x", "d_pm_per_V": {"d31": 41.4, "d33": -25.5, "d32": -2.54}, "refractive_indices_for_light_polarised": {"along a": 3.42, "along b": 2.558, "along c": 3.028}, "miller_ratio_pm_per_V": 0.049}, "structure": {"cell": {"a": 3.692, "b": 18.704, "c": 6.313}, "sites": [["In", "4a", 0, 0.164, 0], ["As", "4a", 0, 0.3546, 0.001], ["S", "4a", 0, 0.0803, 0.3419], ["S", "4a", 0, 0.2505, 0.6501], ["S", "4a", 0, 0.4137, 0.3225]], "relaxed_in": "r²SCAN+rVV10", "starting_structure": "a calculated one from the Alexandria database"}, "ground_state": {"method": "r²SCAN+rVV10", "program": "dft", "energy_above_hull_meV_per_atom": 40, "magnetic_order": "none"}, "notes_on_the_results": {"notes": ["Miller's ratio is the powder's d over the cube of the mean linear susceptibility. The run bounds its own numerical error at 0.03 pm/V in an entry of d.", "The remaining notes are on the crystal's structure and ground state.", "In a separate calculation of its elastic constants at 0 K, a strain lowered the structure's energy, so it came out mechanically unstable. These values are for it undistorted."]}, "run_times": {"this_property": ["r²SCAN DFPT Raman tensors and χ⁽²⁾ with their ground state (10 atoms, 48 k-points, 384-point k-mesh for the density and further k-points of its own for the field's response): 2.6 min on 16 vCPUs (AMD EPYC)."]}}